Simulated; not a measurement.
{"formula": "Ni6ZnIn", "space_group": "P4/mmm", "property": "optical response and colour of a metal", "method": {"name": "r²SCAN", "program": "dft", "known_error": "In our tests on 21 metals, its reflectance near 633 nm missed the measured one by 4 percentage points in the median, but by 19 to 28 in copper, TiN and AuAl₂, and in an earlier test by 38 in VN."}, "notes": ["The spectrum is that of independent particles, without local fields or spin–orbit coupling. The free electrons' damping isn't calculated, but taken as 0.1 eV. The transitions between bands are smeared by 0.1 eV, and their lifetimes, which would smooth peaks and dips, are left out.", "A reflectance is a flat surface's at normal incidence, and the colour is that of its mirror reflection in daylight. They and ε are means over polarisations. The film is free-standing and has that mean ε, and the sunlight is AM1.5G. The sphere is far smaller than the wavelength, and a value for a range is a mean over photon energy.", "These are the figures of the magnetic order that is given, and can change much with that order. The plasma energy and colour can be far off if the moments are false.", "The lowest plasmon is taken as the first energy at which ε₁ rises through zero with an ε₂ under 2, or under 5 if that zero is sharp.", "The remaining notes are on the crystal's structure and ground state.", "r²SCAN can give a metal moments that are too large, or that the real one lacks, and can choose the wrong order."], "structure": {"cell": {"a": 5.142, "c": 3.588}, "sites": [["Ni", "2e", 0, 0.5, 0.5], ["Ni", "4j", 0.2396, 0.2396, 0], ["Zn", "1b", 0, 0, 0.5], ["In", "1d", 0.5, 0.5, 0.5]], "relaxed_in": "r²SCAN", "starting_structure": "a calculated one from the Alexandria database"}, "values": {"unscreened_plasma_energy_of_free_electrons_eV": 4.88, "polarisation_of_plasmon_and_onset": "none, as they are those of the mean ε", "lowest_plasmon_eV": null, "interband_onset_eV": null, "reflectance_percent": {"450 nm": 58, "550 nm": 66, "633 nm": 69, "650 nm": 68}, "permittivity_at_633_nm": {"ε1": -13, "ε2": 21}, "interband_ε2": {"0.5 eV": 46, "0.75 eV": 82, "1 eV": 58, "1.25 eV": 40, "1.5 eV": 29, "2 eV": 20, "3 eV": 8.4, "5 eV": 7.2}, "plasmonic_quality_−ε1/ε2_at_633_nm": 0.63, "colour_CIELAB": {"L*": 85, "a*": 0, "b*": 7, "C*": 7}, "sunlight_absorbed_by_an_opaque_piece_percent": 32, "daylight_through_a_10_nm_film_percent": 25, "width_of_hyperbolic_range_eV": 0.0, "absorption_of_a_small_sphere_in_water_um2_per_um3": {"400 to 700 nm": 20, "700 to 1350 nm": 3.6}, "mean_interband_ε2_from_800_to_2500_nm": 54}, "ground_state": {"method": "r²SCAN", "program": "dft", "energy_above_hull_meV_per_atom": 59, "magnetic_order": "ferromagnetic"}, "notes_on_the_results": {"notes": ["The mean ε₁ first rises through zero at 0.62 eV, but with an ε₂ of 73 that is too damped to count as a plasmon. The mean ε has no plasmon up to 24 eV.", "Up to 8 eV, the mean ε₂ of the transitions between bands has local peaks of 84 at 0.8 eV and 9.8 at 3.9 eV. It is already over 1 at 0.3 eV, the lowest energy that is looked at, so no onset is given.", "Between 0.5 and 5 eV, a small sphere of it in water absorbs with its most prominent peak at 3.32 eV, where its cross-section for each volume is 50 μm² per μm³ and ε is −2.0 + 6.7i. By 5 eV that cross-section has risen further, to 68. The sphere's plasmon needs ε₁ near −3.5 and a small ε₂."]}, "run_times": {"this_property": ["r²SCAN single point with independent-particle optics (8 atoms, 882 k-points, 441-point k-mesh for the optics, 132 bands, k·p interpolation between the k-points, spin-polarised): 2.6 min on 4 vCPUs (AMD EPYC)."]}}